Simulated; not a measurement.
{"formula": "LaSn2Sb2", "space_group": "Cmcm", "property": "optical response and colour of a metal", "method": {"name": "r²SCAN+rVV10", "program": "dft", "known_error": "In our tests on 21 metals, its reflectance near 633 nm missed the measured one by 4 percentage points in the median, but by 19 to 28 in copper, TiN and AuAl₂, and in an earlier test by 38 in VN."}, "notes": ["The spectrum is that of independent particles, without local fields or spin–orbit coupling. The free electrons' damping isn't calculated, but taken as 0.1 eV. The transitions between bands are smeared by 0.1 eV, and their lifetimes, which would smooth peaks and dips, are left out.", "A reflectance is a flat surface's at normal incidence, and the colour is that of its mirror reflection in daylight. They and ε are means over polarisations. The film is free-standing and has that mean ε, and the sunlight is AM1.5G. The sphere is far smaller than the wavelength, and a value for a range is a mean over photon energy. The dip is the lowest clear local minimum from 390 to 750 nm, and its place is only rough.", "r²SCAN+rVV10 misplaces the f levels of La, so the transitions from or to them are unreliable.", "The lowest plasmon is taken as the first energy at which ε₁ rises through zero with an ε₂ under 2, or under 5 if that zero is sharp. The strongest peak of energy loss can lie far higher. Over 8 eV ε₁ often grazes zero, so the plasmon can be many eV wide, and another zero could have counted. Its energy hasn't been tested against measurement."], "structure": {"cell": {"a": 4.301, "b": 30.576, "c": 4.493}, "sites": [["La", "4c", 0, 0.1659, 0.25], ["Sn", "4c", 0, 0.5343, 0.25], ["Sn", "4c", 0, 0.939, 0.25], ["Sb", "4c", 0, 0.3662, 0.25], ["Sb", "4c", 0, 0.7506, 0.25]], "relaxed_in": "r²SCAN+rVV10", "starting_structure": "a calculated one from the Alexandria database"}, "values": {"unscreened_plasma_energy_of_free_electrons_eV": 4.07, "least_unscreened_plasma_energy_over_polarisations_eV": 1.43, "polarisation_of_plasmon_and_onset": "along a", "lowest_plasmon_eV": 14.13, "interband_onset_eV": null, "reflectance_percent": {"450 nm": 62, "550 nm": 63, "633 nm": 63, "650 nm": 63}, "permittivity_at_633_nm": {"ε1": -4.9, "ε2": 26}, "dip_in_reflectance": {"wavelength_nm": 400, "reflectance_percent": 58}, "interband_ε2": {"0.5 eV": 90, "0.75 eV": 49, "1 eV": 33, "1.25 eV": 34, "1.5 eV": 32, "2 eV": 25, "3 eV": 15, "5 eV": 6.1}, "plasmonic_quality_−ε1/ε2_at_633_nm": 0.19, "colour_CIELAB": {"L*": 83, "a*": -1, "b*": 0, "C*": 1}, "sunlight_absorbed_by_an_opaque_piece_percent": 34, "daylight_through_a_10_nm_film_percent": 17, "width_of_hyperbolic_range_eV": 0.26, "absorption_of_a_small_sphere_in_water_um2_per_um3": {"400 to 700 nm": 13, "700 to 1350 nm": 3.5}, "mean_interband_ε2_from_800_to_2500_nm": 43}, "ground_state": {"method": "r²SCAN+rVV10", "program": "dft", "energy_above_hull_meV_per_atom": 87, "magnetic_order": "none"}, "notes_on_the_results": {"notes": ["The free electrons' plasma energy is 4.07 eV (5.0 along a, 1.4 along b and 4.7 along c). The plasmon is given for light polarised along a, where the crystal conducts best. With the transitions between bands, the lowest plasmon lies at 14.13 eV, where that polarisation's ε₁ rises through zero and ε₂, with the free electrons' part, is 0.27.", "For light polarised along a, the ε₂ of the transitions between bands is already over 1 at 0.3 eV, the lowest energy that is looked at, so no onset is given. A clear window, in which it stays under 1 just above the plasmon, is looked for only where the plasmon lies under 5 eV.", "At 633 nm, by axis, ε is −12 + 25i along a, 6.4 + 31i along b and −9.1 + 21i along c. Depending on the polarisation, it reflects 67% along a, 58% along b and 64% along c, a contrast of 10 points by the unrounded values.", "The absorption of a small sphere of it in water has no strong, clear peak between 0.5 and 5 eV, but rises to 85 μm² per μm³ by 5 eV. The sphere's plasmon needs ε₁ near −3.5 and a small ε₂.", "From 0.77 eV to 1.03 eV the crystal is hyperbolic: ε₁ is negative for one polarisation and positive for another, and in both larger in size than ε₂. The loss matters least at 0.88 eV, where ε is −41 + 49i along a, 32 + 23i along b and −53 + 47i along c. Its lower end is set by the negative ε₁, and just beyond it ε is −69 + 70i along c. Its upper end is set by the negative ε₁, and just beyond it ε is −34 + 34i along c."]}, "run_times": {"this_property": ["r²SCAN+rVV10 single point with independent-particle optics (10 atoms, 200 k-points, 174 bands, k·p interpolation between the k-points): 3.4 min on 4 vCPUs (AMD EPYC)."]}}